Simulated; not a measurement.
{"formula": "ZrPd9In2", "space_group": "P4/mmm", "property": "electric field gradients and quadrupole couplings", "method": {"name": "r²SCAN", "program": "our DFT code", "known_error": "In our tests on 74 crystals, 83 quadrupole couplings of various elements lay typically 10% from the measured ones, and within 25% four times in five, though small ones can be far off."}, "notes": ["The gradients are for atoms at rest. Vzz is the tensor's principal value of largest size. A coupling is the size of eQVzz/h, for the isotope's tabulated quadrupole moment Q (Stone, IAEA, INDC(NDS)-0833, 2021). A site's number counts its element's sites in the structure's order.", "Spin–orbit coupling is left out, which can move the gradients at and beside In. In our tests it moved some heavy elements' by next to nothing, and Bi's in Bi₂Se₃ by over half."], "caution": "Some of these results are doubtful; see the notes after them.", "values": {"sites": {"Zr": {"Vzz_1e21_V_per_m2": 0.06, "asymmetry": 0.0, "isotope": "91Zr", "quadrupole_coupling_size_MHz": 0.274, "highest_NQR_line_MHz": 0.082}, "Pd1": {"Vzz_1e21_V_per_m2": -11.5, "asymmetry": 0.0, "isotope": "105Pd", "quadrupole_coupling_size_MHz": 184, "highest_NQR_line_MHz": 55.3}, "Pd2": {"Vzz_1e21_V_per_m2": -4.62, "asymmetry": 0.35, "isotope": "105Pd", "quadrupole_coupling_size_MHz": 73.8, "highest_NQR_line_MHz": 21.6}, "Pd3": {"Vzz_1e21_V_per_m2": -5.15, "asymmetry": 0.0, "isotope": "105Pd", "quadrupole_coupling_size_MHz": 82.2, "highest_NQR_line_MHz": 24.7}, "Pd4": {"Vzz_1e21_V_per_m2": -8.16, "asymmetry": 0.04, "isotope": "105Pd", "quadrupole_coupling_size_MHz": 130, "highest_NQR_line_MHz": 39.0}, "In": {"Vzz_1e21_V_per_m2": 0.66, "asymmetry": 0.0, "Vzz_axis": "along c", "isotope": "115In", "quadrupole_coupling_size_MHz": 12.4, "highest_NQR_line_MHz": 2.07}}}, "structure": {"cell": {"a": 4.003, "c": 11.985}, "sites": [["Zr", "1a", 0, 0, 0], ["Pd", "1c", 0.5, 0.5, 0], ["Pd", "2e", 0, 0.5, 0.5], ["Pd", "2h", 0.5, 0.5, 0.331], ["Pd", "4i", 0, 0.5, 0.164], ["In", "2g", 0, 0, 0.336]], "relaxed_in": "r²SCAN", "starting_structure": "a calculated one from the Alexandria database"}, "ground_state": {"method": "r²SCAN", "program": "our DFT code", "energy_above_hull_meV_per_atom": 11, "magnetic_order": "none"}, "notes_on_the_results": {"notes": ["At In, a coarser mesh of k-points changes the gradient by 11%.", "By Löwdin's projections, In's p orbital along the axis of Vzz holds 0.68 electrons, and the two across it 0.67 each on average. These counts move charge from anions to cations, so they compare only between sites with like neighbours, and to about 0.03 electron. In our tests an imbalance of under 0.2 electron followed the gradient poorly.", "The gradient at Pd1, Pd2, Pd3 and Pd4 is what is left of large parts that cancel. In our repeats of gradients over 0.3 × 10²¹ V/m² that passed our other checks, our DFT code's and VASP's sizes differed by over a quarter at 3 of 36 sites of Pd and 12 of 55 of Pt.", "At Zr, Pd1, Pd2, Pd3 and Pd4, a coarser mesh of k-points may change the gradient by up to a quarter, or by 0.04 × 10²¹ V/m² where it is small."]}, "run_times": {"this_property": ["Our DFT code, r²SCAN single point with electric field gradients (12 atoms, 968 k-points): 20 s on 16 vCPUs (Intel Xeon).", "Our DFT code, r²SCAN single point with electric field gradients (12 atoms, 432 k-points): 67 s on 4 vCPUs (Intel Xeon).", "Our DFT code, r²SCAN single point (12 atoms, 432 k-points): 63 s on 4 vCPUs (Intel Xeon).", "Together these used 14 vCPU-minutes."]}}